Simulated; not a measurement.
{"material": "amorphous Ge₁₃Sb₅Se₈₂", "nominal_atomic_percent": {"Ge": 13.0, "Sb": 5.0, "Se": 82.0}, "how_its_cells_were_made": "A learned potential (a NEP) cooled 6 melts of about 100 atoms (starting temperature 1200 K) at 0.7 K/ps, under 0.3 GPa, and another, PET-MAD, annealed them. VASP, in r²SCAN+rVV10 without spin, then relaxed each glass's atoms and volume at 0 K. The melts were cooled under a load, which was chosen to bring six trial glasses near their measured densities. So fast a quench leaves more disorder than a real glass has, and the composition may really crystallise or unmix.", "cells": 6, "density": {"method": "The volume that VASP's r²SCAN+rVV10 gave after the learned potential's quench.", "known_error": "It was about 4% under the measured density in 32 chalcogenide glasses and films.", "g_per_cm3": 4.36}, "thermal_conductivity": {"method": "Calculated by the harmonic theory of Allen and Feldman, in r²SCAN+rVV10 without spin, by our plane-wave PAW DFT code. That relaxed each cell's atoms again at its volume, to 0.003 eV/Å, and found its force constants by perturbation theory, at 300 eV and Γ. They were interpolated to 4×4×4 wavevectors, with the long-ranged forces of the Born charges. Those forces are left out in cells 1 and 2, where the filled and empty levels at that k-point, which may be a defect's, lie within 0.5 eV, and the levels there are smeared by 0.05 eV. A mode's diffusivity sums its couplings to the others by the heat flux, and we gave that sum's delta function a Gaussian's standard deviation of 0.34 to 0.38 meV, which is four spacings of the lower half of the modes. The modes have Bose–Einstein statistics, and the structure is frozen at every temperature. Anharmonicity, the long free paths of sound waves, any electrons' heat and a film's interfaces are left out.", "known_error": "It usually reads low, and it failed its check on changes. For about 35 chalcogenide glasses and films at room temperature, it gave a median of about 0.75 of the measured value, and 0.6 to 1.15 for eight in ten. Most bulk selenides read about 0.7, as did Ge₂Sb₂Te₅, the best-measured film, while one laboratory's films and two Te-rich glasses mostly read high. It followed the changes among bulk Ge–Ga–Se glasses, but among like tellurides it did worse than assuming none. Other temperatures are unchecked, and many such glasses soften or crystallise below 600 K.", "numerical_tests": "In tests on about ten chalcogenide cells, another k-point moved the value at 300 K by up to 4%, and the recommended 500 eV by about 1% at most. Leaving out the Born charges' forces lowered it by 2 to 6%. VASP's force constants, with our own sum, gave 7% more in one cell. Twice the atoms moved GeSe₂'s by −1 ± 3%.", "cautions": ["Some of these results are doubtful; see the notes after them."], "at_300_k_w_per_m_k": 0.131, "its_standard_error_over_the_cells": 0.004, "by_cell_at_300_k_w_per_m_k": {"1": 0.132, "2": 0.136, "3": 0.131, "4": 0.142, "5": 0.114, "6": 0.134}, "thermal_diffusivity_at_300_k_mm2_per_s": 0.102, "by_temperature_w_per_m_k": {"100 K": 0.121, "150 K": 0.127, "200 K": 0.129, "250 K": 0.131, "300 K": 0.131, "400 K": 0.132, "500 K": 0.132, "600 K": 0.133}, "notes_on_the_results": {"cautions": ["In cell 2, some interpolated modes away from Γ are imaginary, and are left out."]}}, "minimum_thermal_conductivity": {"method": "Cahill and Pohl's formula, for comparison, with the speeds of sound from Voigt's averages of VASP's r²SCAN+rVV10 elastic constants. For those a learned potential proposed how the ions follow a strain.", "known_error": "It reads high. For about 35 chalcogenides, the value at 300 K was a median 1.3 times the measured one, and 1.1 to 2.1 for eight in ten. Such cells' Young's moduli average about 14% under the measured ones, so the speeds are probably a little low.", "longitudinal_and_transverse_speeds_km_per_s": [2.01, 1.07], "at_300_k_w_per_m_k": 0.23, "at_high_temperature_w_per_m_k": 0.24}, "thermodynamics": {"method": "Our harmonic sums over the same r²SCAN+rVV10 modes of our DFT code, at constant volume.", "known_error": "They weren't checked against measurements. They leave out anharmonicity, expansion, the glass transition and the configurational entropy.", "heat_capacity_j_per_g_k": {"100 K": 0.219, "150 K": 0.259, "200 K": 0.279, "250 K": 0.289, "300 K": 0.295, "400 K": 0.302, "500 K": 0.305, "600 K": 0.307}, "vibrational_entropy_at_300_k_j_per_k_and_mole_of_atoms": 42.9, "zero_point_energy_mev_per_atom": 25.8}, "vibrations": {"method": "Our sums over the same harmonic r²SCAN+rVV10 modes and Allen–Feldman diffusivities of our DFT code, with the cells pooled. A participation ratio is 1 where all atoms share a mode's energy equally.", "known_error": "They weren't checked against measurements. In four cells of various glasses, VASP's wavenumbers agreed within about 5 cm⁻¹ (root mean square). So small a cell describes the lowest band poorly, and overstates a localised mode's participation ratio.", "columns": ["per cent of the modes", "their mean diffusivity in mm²/s", "per cent of the conductivity at 300 K", "their mean participation ratio at Γ", "per cent of the infrared intensity at Γ, by the Born charges of cells 3, 4, 5 and 6"], "by_wavenumber_per_cm": {"0 to 20": [3.7, 0.391, 15.0, 0.42, 0.2], "20 to 40": [10.1, 0.254, 26.5, 0.49, 0.8], "40 to 60": [11.3, 0.178, 20.7, 0.47, 1.4], "60 to 80": [10.6, 0.136, 14.7, 0.43, 2.1], "80 to 100": [10.0, 0.096, 9.7, 0.41, 3.4], "100 to 120": [8.8, 0.065, 5.8, 0.33, 3.3], "120 to 140": [5.9, 0.037, 2.2, 0.22, 2.1], "140 to 160": [1.4, 0.008, 0.1, 0.1, 0.4], "160 to 180": [1.1, 0.008, 0.1, 0.06, 4.7], "180 to 200": [5.4, 0.014, 0.7, 0.1, 12.2], "200 to 220": [5.0, 0.013, 0.6, 0.08, 9.0], "220 to 240": [4.3, 0.01, 0.4, 0.08, 7.3], "240 to 260": [6.6, 0.019, 1.1, 0.11, 15.8], "260 to 280": [8.5, 0.02, 1.5, 0.14, 19.2], "280 to 300": [4.9, 0.015, 0.7, 0.09, 11.8], "300 to 320": [2.3, 0.01, 0.2, 0.08, 6.3], "320 to 340": [0.1, 0.0, 0.0, 0.02, 0.0]}}, "dielectric_response": {"method": "Perturbation theory in r²SCAN+rVV10 by our DFT code, on one shifted k-point, with the ions' part from the harmonic modes at Γ. One soft mode can dominate that part in a cell, so these are medians over cells 3, 4, 5 and 6.", "known_error": "These weren't checked against measurements, and defect levels in a quenched cell's gap can inflate them. In 99 chalcogenide cells the electronic constant was a median 6% above that of a method in VASP, and the static one 9%.", "electronic_dielectric_constant": 7.26, "static_dielectric_constant": 10.9, "mean_born_charges_e": {"Ge": 2.34, "Sb": 2.52, "Se": -0.52}}, "run_times": ["r²SCAN+rVV10 relaxation, perturbation theory and Allen–Feldman sums in our DFT code, 2 runs (97 to 102 atoms): 1,054 to 1,243 s each on 16 vCPUs (AMD EPYC).", "r²SCAN+rVV10 relaxation, perturbation theory with a field and Allen–Feldman sums in our DFT code, 4 runs (98 to 102 atoms): 1,019 to 1,400 s each on 16 vCPUs (AMD EPYC)."]}